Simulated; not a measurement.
{"material": "amorphous Si₁₆Sb₁₂Te₄₉S₂₃", "nominal_atomic_percent": {"S": 23.0, "Sb": 12.0, "Si": 16.0, "Te": 49.0}, "how_its_cells_were_made": "A learned potential (a NEP) cooled 6 melts of about 100 atoms (starting temperature 1200 K) at 0.7 K/ps, under 0.3 GPa, and another, PET-MAD, annealed them. VASP, in r²SCAN+rVV10 without spin, then relaxed each glass's atoms and volume at 0 K. The melts were cooled under a load, which was chosen to bring six trial glasses near their measured densities. So fast a quench leaves more disorder than a real glass has, and the composition may really crystallise or unmix.", "cell": "Number 2 of 6. One cell's values scatter about the glass's.", "atoms_in_the_cell": {"S": 23, "Sb": 12, "Si": 16, "Te": 49}, "structure": {"method": "A learned potential's quench, last relaxed in r²SCAN+rVV10 by our DFT code.", "cubic_cell_side_angstrom": 15.071, "positions_angstrom": {"S": [[11.28, 8.61, 5.03], [9.78, 4.44, 0.25], [12.55, 10.86, 7.46], [7.18, 2.8, 13.73], [9.98, 2.74, 12.13], [9.09, 10.21, 6.8], [5.4, 11.83, 14.13], [10.47, 6.41, 12.47], [7.14, 13.68, 11.64], [6.36, 14.81, 14.96], [2.21, 11.17, 1.38], [14.85, 13.34, 1.2], [10.96, 13.97, 8.07], [8.97, 12.49, 14.04], [8.24, 2.4, 2.76], [9.98, 0.9, 14.96], [4.72, 7.21, 2.3], [11.35, 1.56, 3.11], [8.89, 14.08, 2.53], [4.24, 8.47, 14.33], [11.16, 12.33, 4.93], [10.67, 14.38, 11.48], [3.03, 14.33, 0.1]], "Sb": [[14.71, 4.81, 8.79], [1.27, 8.32, 3.25], [6.0, 4.23, 8.86], [14.33, 13.36, 12.82], [6.41, 9.73, 8.87], [14.07, 0.92, 8.19], [1.46, 9.73, 12.8], [11.21, 4.9, 6.82], [2.84, 8.21, 9.19], [7.54, 5.81, 3.04], [5.9, 9.09, 1.01], [6.68, 14.91, 3.35]], "Si": [[9.15, 12.95, 11.95], [12.06, 6.15, 11.04], [6.99, 13.2, 13.71], [12.23, 12.87, 6.72], [7.89, 3.13, 11.72], [11.04, 10.49, 6.0], [9.26, 8.3, 5.81], [9.28, 2.74, 14.13], [4.9, 13.38, 0.49], [1.89, 13.32, 1.61], [9.62, 0.93, 2.0], [9.91, 2.84, 4.1], [0.06, 11.19, 1.17], [3.61, 6.84, 0.51], [11.37, 13.01, 9.97], [11.3, 5.55, 14.28]], "Te": [[9.73, 2.42, 6.54], [14.67, 1.0, 11.93], [7.55, 8.46, 3.98], [13.84, 12.6, 10.16], [2.31, 5.58, 7.65], [11.8, 8.16, 9.61], [7.44, 5.46, 10.88], [3.66, 9.82, 5.31], [1.43, 2.33, 13.44], [11.77, 7.37, 0.9], [5.62, 11.4, 6.52], [1.85, 12.45, 12.19], [11.79, 4.04, 9.61], [14.35, 6.2, 12.16], [4.92, 0.41, 6.71], [7.8, 7.97, 14.36], [4.26, 2.74, 1.65], [1.07, 3.48, 2.03], [10.31, 5.31, 3.74], [3.26, 4.39, 10.11], [0.03, 6.26, 4.75], [10.09, 9.31, 14.96], [6.83, 1.71, 9.95], [3.79, 6.49, 11.82], [0.21, 1.13, 3.38], [0.19, 8.85, 10.47], [5.43, 7.44, 7.74], [13.78, 4.8, 2.83], [2.41, 14.59, 3.74], [4.19, 4.65, 14.42], [14.13, 10.07, 3.19], [14.19, 3.21, 6.45], [4.22, 10.57, 10.42], [13.54, 7.17, 7.63], [3.85, 4.07, 4.0], [9.82, 11.08, 10.47], [4.35, 13.19, 8.39], [1.61, 9.77, 7.07], [8.84, 6.44, 7.41], [7.45, 14.64, 6.01], [1.73, 1.64, 8.1], [14.1, 10.1, 14.22], [3.87, 1.68, 12.08], [13.22, 4.08, 13.76], [1.12, 6.87, 0.83], [6.37, 4.38, 5.16], [5.23, 12.48, 2.83], [14.35, 14.04, 6.17], [2.71, 0.02, 10.21]]}}, "density": {"method": "The volume that VASP's r²SCAN+rVV10 gave after the learned potential's quench.", "known_error": "It was about 4% under the measured density in 32 chalcogenide glasses and films.", "g_per_cm3": 4.32}, "thermal_conductivity": {"method": "Calculated by the harmonic theory of Allen and Feldman, in r²SCAN+rVV10 without spin, by our plane-wave PAW DFT code. That relaxed the cell's atoms again at its volume, to 0.003 eV/Å, and found its force constants by perturbation theory, at 300 eV and Γ. They were interpolated to 4×4×4 wavevectors, with the long-ranged forces of the Born charges. A mode's diffusivity sums its couplings to the others by the heat flux, and we gave that sum's delta function a Gaussian's standard deviation of 0.41 meV, which is four spacings of the lower half of the modes. The modes have Bose–Einstein statistics, and the structure is frozen at every temperature. Anharmonicity, the long free paths of sound waves, any electrons' heat and a film's interfaces are left out.", "known_error": "It usually reads low, and it failed its check on changes. For about 35 chalcogenide glasses and films at room temperature, it gave a median of about 0.75 of the measured value, and 0.6 to 1.15 for eight in ten. Most bulk selenides read about 0.7, as did Ge₂Sb₂Te₅, the best-measured film, while one laboratory's films and two Te-rich glasses mostly read high. It followed the changes among bulk Ge–Ga–Se glasses, but among like tellurides it did worse than assuming none. Other temperatures are unchecked, and many such glasses soften or crystallise below 600 K.", "at_300_k_w_per_m_k": 0.112, "along_x_y_and_z_at_300_k_w_per_m_k": [0.112, 0.112, 0.113], "by_temperature_w_per_m_k": {"100 K": 0.103, "150 K": 0.108, "200 K": 0.11, "250 K": 0.112, "300 K": 0.112, "400 K": 0.113, "500 K": 0.114, "600 K": 0.114}}, "dielectric_response": {"method": "Perturbation theory in r²SCAN+rVV10 by our DFT code, on one shifted k-point, with the ions' part from the harmonic modes at Γ. One soft mode can dominate that part in a cell.", "known_error": "These weren't checked against measurements, and defect levels in a quenched cell's gap can inflate them. In 99 chalcogenide cells the electronic constant was a median 6% above that of a method in VASP, and the static one 9%. In this cell, the program warned that the k-points may be too few for this response.", "electronic_dielectric_constant": 9.45, "static_dielectric_constant": 15.8, "mean_born_charges_e": {"S": -1.7, "Sb": 2.46, "Si": 2.57, "Te": -0.64}}, "run_times": ["r²SCAN+rVV10 relaxation, perturbation theory with a field and Allen–Feldman sums in our DFT code (100 atoms): 890 s on 16 vCPUs (AMD EPYC)."]}